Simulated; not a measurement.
{"formula": "LiNiAsO4", "space_group": "Imma", "property": "band gap", "method": {"name": "HSE06, without phonons or spin–orbit coupling", "program": "dft", "known_error": "In our tests on 44 magnetic insulators of 3d metals, HSE06 missed the measured gap, mostly an edge of absorption, by 0.7 eV on average, and was usually too wide."}, "notes": ["Whether the gap is direct is judged in the zone of the magnetic cell, which is twice as large as the crystal's primitive cell and folds its bands.", "Excitations within a partly filled d shell can absorb light far below this gap.", "The remaining notes are on the crystal's structure and ground state.", "r²SCAN+U can choose the wrong magnetic order, or give one to a crystal that really has none."], "values": {"band_gap_eV": 4.61, "gap_type": "indirect, but nearly direct", "least_direct_gap_eV": 4.62, "sizes_of_the_largest_moments_within_atomic_spheres_μB": {"Ni": 1.72}}, "structure": {"cell": {"a": 5.684, "b": 5.87, "c": 8.092}, "sites": [["Li", "4c", 0.25, 0.25, 0.25], ["Ni", "4a", 0, 0, 0], ["As", "4e", 0, 0.25, 0.6304], ["O", "8h", 0, 0.0103, 0.7462], ["O", "8i", 0.2436, 0.25, 0.504]], "relaxed_in": "r²SCAN+U (U = 2.4 eV on Ni)", "starting_structure": "a calculated one from the Materials Project"}, "ground_state": {"method": "r²SCAN+U", "program": "dft", "energy_above_hull_meV_per_atom": 2, "band_gap_eV": 3.44, "magnetic_order": "antiferromagnetic"}, "run_times": {"this_property": ["HSE06 single point with band energies (28 atoms, 24 k-points, bands at 5 k-points, spin-polarised): 66 s on 16 vCPUs (Intel Xeon)."]}}